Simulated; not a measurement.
{"formula": "CsRbCdF4", "space_group": "I4mm", "property": "band gap", "method": {"name": "HSE06, without phonons or spin–orbit coupling, but for the values that name the coupling", "program": "dft"}, "notes": ["Coordinates of k are in the reciprocal axes of the conventional cell."], "values": {"band_gap_eV": 6.01, "gap_type": "indirect", "valence_top_at": "zone-boundary point k = (0.5, 0.5, 0)", "conduction_bottom_at": "Γ", "least_direct_gap_eV": 6.98, "least_direct_gap_at": "Γ", "band_gap_with_spin_orbit_eV": 6.0}, "structure": {"cell": {"a": 4.448, "c": 14.324}, "sites": [["Cs", "2a", 0, 0, 0], ["Rb", "2a", 0, 0, 0.291], ["Cd", "2a", 0, 0, 0.6478], ["F", "2a", 0, 0, 0.4925], ["F", "2a", 0, 0, 0.8016], ["F", "4b", 0, 0.5, 0.153]], "relaxed_in": "r²SCAN", "starting_structure": "a calculated one from the Alexandria database"}, "ground_state": {"method": "r²SCAN", "program": "dft", "energy_above_hull_meV_per_atom": 4, "band_gap_eV": 4.76, "magnetic_order": "none"}, "notes_on_the_results": {"notes": ["The gap with spin–orbit coupling is HSE06's, less the 0.01 eV that the coupling takes from the gap in r²SCAN on this structure."], "on_the_method": {"known_error": "In our tests on 19 halides to which it gave over 6 eV, HSE06 was 2 eV narrower than the measured gap on average."}}, "run_times": {"this_property": ["HSE06 single point with band energies (7 atoms, 75 k-points, bands at 3 k-points): 14 s on 16 vCPUs (Intel Xeon).", "r²SCAN+SOC single point with band energies (7 atoms, 75 k-points, with a search for the band edges over many further k-points): 12 s on 16 vCPUs (Intel Xeon).", "Together these used 6.9 vCPU-minutes.", "Of these, the runs added for a study of the band edges with spin–orbit coupling (methods run: r²SCAN+SOC) used 3.2 vCPU-minutes.", "A calculation may also rest on runs that weren't added for it."]}}